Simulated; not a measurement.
{"formula": "Cs2CdSn3Se8", "space_group": "P2_12_12_1", "property": "relaxed structure and ground state", "method": {"name": "PBE", "program": "dft", "in_general": "The crystal is relaxed with density functional theory in a plane-wave PAW code, using PBE, a GGA functional, with spin. DFT starts from a learned potential's guess (PET-MAD or PET-OMat) where that lies near the starting structure, and from the starting structure too where the guess goes far. A few collinear magnetic orders are tried wherever a moment survives, and the relaxation keeps the starting symmetry unless such an order lowers it. All this is at 0 K, for perfectly ordered crystals, without zero-point energy, spin–orbit coupling, a Hubbard U or long-range dispersion forces."}, "values": {"volume_Å3_per_atom": 37.87, "density_g_per_cm3": 4.28, "formation_energy_eV_per_atom": -0.676, "band_gap_eV": 1.33, "least_direct_gap_eV": 1.33, "magnetic_order": "none"}, "structure": {"cell": {"a": 8.16, "b": 13.743, "c": 18.909}, "sites": [["Cs", "4a", 0.2462, 0.2056, 0.1561], ["Cs", "4a", 0.2503, 0.87, 0.0529], ["Cd", "4a", 0.0197, 1.0009, 0.3487], ["Sn", "4a", 0.0126, 0.4765, 0.6521], ["Sn", "4a", 0.2339, 0.4405, 0.9825], ["Sn", "4a", 0.2325, 0.4468, 0.3197], ["Se", "4a", 0.0034, 0.1013, 0.9527], ["Se", "4a", 0.0056, 0.0973, 0.7409], ["Se", "4a", 0.0239, 0.8813, 0.2356], ["Se", "4a", 0.0293, 0.8831, 0.463], ["Se", "4a", 0.232, 0.6262, 0.1554], ["Se", "4a", 0.2366, 0.6239, 0.9475], ["Se", "4a", 0.2369, 0.8676, 0.8507], ["Se", "4a", 0.2318, 0.6294, 0.3555]], "relaxed_in": "PBE", "starting_structure": "a measured one from the Crystallography Open Database", "before_relaxation": {"space_group": "P2_12_12_1", "cell": {"a": 7.934, "b": 12.734, "c": 18.539}, "sites": [["Cs", "4a", 0.2448, 0.1832, 0.1571], ["Cs", "4a", 0.2498, 0.8736, 0.0512], ["Cd", "4a", 0.0209, 0.9972, 0.3468], ["Sn", "4a", 0.01, 0.4796, 0.6529], ["Sn", "4a", 0.2336, 0.427, 0.9847], ["Sn", "4a", 0.2373, 0.4468, 0.3217], ["Se", "4a", 0.0069, 0.115, 0.9499], ["Se", "4a", 0.0128, 0.1049, 0.7381], ["Se", "4a", 0.0255, 0.8781, 0.2302], ["Se", "4a", 0.0344, 0.8698, 0.4599], ["Se", "4a", 0.2333, 0.6292, 0.1587], ["Se", "4a", 0.2357, 0.6217, 0.9516], ["Se", "4a", 0.2375, 0.8613, 0.8516], ["Se", "4a", 0.241, 0.6423, 0.3559]]}}, "measured": ["Measured at an unlisted temperature: a = 7.934 Å, b = 12.734 Å and c = 18.539 Å (Morris et al., Chemistry of Materials, 2013; COD 4001813). The relaxed volume is 13.2% larger. In the measured cell, the relaxed fractional coordinates put every atom within 0.29 Å of its measured place. One Cs atom's nearest Cs in the measured crystal lies at 4.40 Å, and in the relaxed one those two lie 5.01 Å apart. Either the calculation or the measurement may be at fault, since published coordinates are often much less sure than the cell."], "notes_on_the_results": {"notes": ["Relaxed Cs₂CdSn₃Se₈: space group P2_12_12_1, 56 atoms in the primitive cell, 37.87 Å³ per atom, 4.28 g/cm³", "Neighbours: Cs1 has 9 Se at 3.82 to 4.56 Å and 2 Sn at 4.54 and 4.61 Å [2 more Se at 4.90 to 5.04 Å]. Cs2 has 9 Se at 3.82 to 4.21 Å. Cd has 4 Se (1 at 2.68, 1 at 2.69 and 2 at 2.70 Å) [CdSe₄ tetrahedron, angles 98 to 115°]. Sn1, Sn2 and Sn3 have 4 Se at 2.51 to 2.62 Å [SnSe₄ tetrahedron, angles 97 to 118°]. Se1 and Se6 have 2 Sn at 2.58 to 2.62 Å (83 to 100° apart) and 3 Cs at 3.93 to 4.56 Å. Se2 and Se8 have 2 Sn at 2.58 to 2.62 Å (83 to 98° apart) and 2 Cs at 3.95 to 4.39 Å. Se3 and Se7 have 1 Sn at 2.51 to 2.53 Å, 1 Cd at 2.69 to 2.70 Å (Sn–Se–Cd 96 to 101°) and 2 Cs at 3.82 to 3.92 Å. Se4 has 1 Sn at 2.51 Å, 1 Cd at 2.70 Å (Sn–Se–Cd 97°) and 3 Cs (1 at 4.01, 1 at 4.20 and 1 at 4.26 Å). Se5 has 1 Sn at 2.52 Å, 1 Cd at 2.68 Å (Sn–Se–Cd 106°) and 1 Cs at 3.87 Å. The shortest Sn–Sn distance is 3.46 Å and Cd–Sn 3.86 Å.", "Formation energy: −0.676 eV per atom, from bcc Cs (space group Im-3m), hcp Cd (space group P6_3/mmc), grey Sn (space group Fd-3m) and trigonal Se (space group P3_121).", "Magnetism: no moments survive from a start with parallel spins.", "Band gap (PBE): 1.33 eV, direct, at Γ. The valence bands are as high at a point near k = (0.4, 0.11, 0), to within 0.01 eV. Here k is in the reciprocal axes of the conventional cell."]}, "run_times": {"this_calculation": ["The learned potential PET-MAD, first guess at the structure, which DFT may not use (56 atoms): 19 s on 4 vCPUs (AMD EPYC).", "PBE single point (56 atoms, 6 k-points, spin-polarised): 2.5 min on 16 vCPUs (Intel Xeon).", "PBE relaxation, 3 runs (56 atoms): from 72 s (6 k-points, 5 steps) to 5.4 min (6 k-points, 11 steps) on 16 vCPUs, summing to 8.4 min.", "PBE single point with band energies, 2 runs (56 atoms, 6 k-points): 3.8 min (bands at 28 k-points) and 6.8 min (bands at 69 k-points) on 16 vCPUs (AMD EPYC).", "Together these used 5.7 vCPU-hours."]}}